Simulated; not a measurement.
{"what": "the F 1s, Si 2p and O 1s XPS lines at a defect", "defect": "a dangling bond on Si, backed by three Si (a model of the Pb1 centre)", "passivant": "F", "place": "1.1 Å into the Si from interface 1, Si(001) under SiO₂", "stack": "SiO₂ on Si(001) (model 3)", "series": ["XPS lines: F on the dangling bonds in a stack of SiO₂ on Si(001) (model 3)"], "model": "The clean cell has 208 atoms and is 10.9 × 10.9 Å in the plane. It repeats 18 Å of Si and 12 Å of amorphous SiO₂, with no vacuum. In the plane the Si has r²SCAN's lattice constant (a = 5.444 Å). The film is one small, fully bonded network of about 2.2 g/cm³, which stands in for the glass. The channel's atoms with one, two and three bonds to O number 2, 5 and 2 at interface 1, and 2, 5 and 0 at interface 2. The cell is one of 48 networks that were annealed by switching bonds under a model of springs, with six H atoms on chosen sorts of site. The learned potential PET-MAD relaxed the lowest, and r²SCAN chose among eight for a low energy, a clean gap, a small field in the channel and a usual density. The cell was aged until 47 anneals and pushes with PET-MAD proposed nothing that r²SCAN put 0.01 eV lower. r²SCAN then relaxed its atoms and its period. A real interface has many local structures, and this is only one. The disorder of so small a cell leaves a built-in field of about 0.5 V/nm in the film, in HSE06, which shifts its levels with depth.", "method": "XPS binding energies by ΔSCF in VASP 6.6.1, with plane waves to 420 eV and PAW potentials, in the screened hybrid HSE06, the meta-GGA r²SCAN and the GGA PBEsol, each self-consistent. A binding energy is the total energy with one core electron taken from one atom, less the ground state's, with the atoms held. The valence electrons relax about the hole. The hole is spherical and has no spin, and the other core electrons are frozen, so there are no multiplets, spin–orbit splittings, satellites or widths. The structures were relaxed beforehand in our DFT code's HSE06. The runs have the one k-point (¼, ¼, ¼). The electron leaves the cell, and the hole's periodic images are removed by this study's own solution of Komsa and Pasquarello's model, with the layers' calculated optical permittivities. That leaves a lone hole at its nearest interface, with the thick layer on each side going on for ever, and with any layer of under 8.5 Å between them as it is. No layer has free carriers. The defect has the lowest form that a search found near its site, from starts that were built by rule or proposed by learned potentials. It's named as it was built, and its bonds show what it became. Only a few of the added and near atoms have a hole. Most near ones were picked for a bond to an added atom or for the largest change of their potential in our DFT code, so they aren't typical. Each charge has the spin that a search for lower electronic states found in our DFT code, and keeps it with the hole. Of the charges that stayed at the defect, those given are up to three that HSE06 has lowest as the Fermi level crosses the gap of Si, with the one at its top, and the neutral one of a bare O vacancy. None under −4 was tried, and those over +4 only for some impurities and added protons. The defect's own images are removed by that model too, with static permittivities, and its cell is lined up with the clean stack at the far atoms. The PAW files are F, H, O and Si_GW. VASP's warning from BRMIX comes once, as a charged cell's run starts from neutral atoms' densities, and is harmless there. Where mixing didn't settle, a run went on by direct minimisation, and any error from FEXCP is that first try's.", "known_errors": "Against measurements, this study's HSE06 values (r²SCAN's at metals) were off on average by 0.32 eV (28.4%) in 55 shifts of atoms at interfaces or defects (with the right sign in 50 of the 51 of 0.3 eV or more), 0.33 eV (12.1%) in 16 shifts between layers (with the right sign in 16 of the 16 of 0.3 eV or more) and 0.42 eV (42% of a typical shift of 1 eV) in 38 lines counted from another element's or from a metal's Fermi level. Our marks are 25% with nine right signs in ten for each of the first two groups, and 0.5 eV for the third. By those, the first misses. Without GeO₂'s values, whose miss led us to change Ge's PAW file, the first group was 0.29 eV (26.6%) off, and the first misses. 49 more measured values have no calculated one. A measured peak's assignment to a bonding is itself often inferred, and some were measured on another shell, as Ga's and Ge's 3d. Of the shifts in the first two groups, Si's 36 were 0.20 eV (10.8%) off; O's 12 were 0.50 eV (32.1%) off. As a test of the frozen core, HSE06's shifts between gas molecules were set against all-electron ΔSCF in PySCF: F 1s was, on average over 9 shifts, 0.05 eV (3%) off, mostly too large; Si 2p was, on average over 5 shifts, 0.26 eV (12%) too large; O 1s was, on average over 15 shifts, 0.02 eV (1%) off. In r²SCAN, a cell of twice the area moved six shifts in three clean stacks by up to 0.04 eV (4% of a shift of 1 eV), and a 4 × 4 mesh of k-points by up to 0.01. A shift between two layers includes this model's interface dipole. Its error can only be judged from the band offsets, which have the functional's own error too. In our DFT code's HSE06 its barrier for holes from Si into amorphous SiO₂, as a mean over its interfaces, is 0.69 eV (15%) under the median of 4 laboratories' measurements. Over this study's defects the size checks average 0.02, 0.03 and 0.07 eV at charges 0, ±1 and ±2 (about 9, 3 and 6% of the initial-state changes), though far-reaching forms have none. At ±3 and ±4, where few have one, the correction for the defect's images averages 0.4 eV (25%). No higher charge has one, so those are the least sure. ", "conventions": "A shift is positive where the binding energy is higher, and counts from a layer's mean line in the clean stack: Si 2p from that of the Si and O 1s from that of the amorphous SiO₂. A mean line is that of the layer's regular inner atoms, with their mean initial state and the mean screening of up to three of them. A shift's initial-state part is that of the core's Kohn–Sham level in the ground state, and its final-state part is the rest, which comes from how the hole is screened. Each binding energy is calculated as a difference from the same line in a gas, and put on an absolute scale by the measured F 1s at 694.23 eV in HF (as given in Huang, J. Chem. Theory Comput., 20, 7990, 2024), Si 2p at 107.3 eV in SiH₄ (as given in Ozaki, arXiv:1607.05544, 2016) and O 1s at 539.9 eV in H₂O (as given in Huang, J. Chem. Theory Comput., 20, 7990, 2024). A shift uses no measured value. The valence edge of Si is its bulk's, at the layer's middle in the clean stack, in each functional's own bands, and a crystal's includes spin–orbit coupling. Its distance from this cell's last filled level is our DFT code's, with r²SCAN's for PBEsol. A measurement from the Fermi level is higher by that level's height over the edge. An IAO charge is an atom's charge in our DFT code's intrinsic atomic orbitals, in HSE06, without the hole. Atoms keep their numbers in the clean stack. A depth counts from the plane that divides two layers, which an interface's own atoms can lie on either side of. Both interfaces are Si(001) under SiO₂. Added atoms follow the last. A change is an atom's binding energy with the defect, less its own in the clean stack. Places in Å count from the defect's centre, with z across the layers.", "mean_lines_of_the_clean_stack": [{"line": "Si 2p", "layer": "Si", "inner_atoms": 72, "of_which_a_hole_counts_in_the_mean": 1, "shift_eV": "the zero", "Si 2p binding energy from the valence edge of Si, eV": {"HSE06": 99.15, "r²SCAN": 99.28, "PBEsol": 99.6}, "standard_deviation_of_their_initial_state_shifts_in_PBEsol_eV": 0.08, "slope_of_the_layer's_initial_state_shifts_along_z_in_PBEsol_eV_per_nm": -0.02, "part of the line that is screening by the other layers, in the continuum model, eV": 0.02}, {"line": "Si 2p", "layer": "amorphous SiO₂", "inner_atoms": 17, "of_which_a_hole_counts_in_the_mean": 3, "shift_eV": {"HSE06": 4.18, "r²SCAN": 4.29, "PBEsol": 3.9}, "Si 2p binding energy from the valence edge of Si, eV": {"HSE06": 103.33, "r²SCAN": 103.57, "PBEsol": 103.5}, "standard_deviation_of_their_initial_state_shifts_in_PBEsol_eV": 0.23, "slope_of_the_layer's_initial_state_shifts_along_z_in_PBEsol_eV_per_nm": 0.71, "part of the line that is screening by the other layers, in the continuum model, eV": -0.23}, {"line": "O 1s", "layer": "amorphous SiO₂", "inner_atoms": 27, "of_which_a_hole_counts_in_the_mean": 3, "shift_eV": "the zero", "O 1s binding energy from the valence edge of Si, eV": {"HSE06": 532.31, "r²SCAN": 532.62, "PBEsol": 532.79}, "standard_deviation_of_their_initial_state_shifts_in_PBEsol_eV": 0.16, "slope_of_the_layer's_initial_state_shifts_along_z_in_PBEsol_eV_per_nm": 0.71, "part of the line that is screening by the other layers, in the continuum model, eV": -0.23}], "the_same_atoms_in_the_clean_stack": [{"atom": "Si102", "place": "1.0 Å into the Si from interface 1", "bonds_angstrom": {"H109": 1.473, "Si91": 2.331, "Si97": 2.335, "Si94": 2.343}, "iao_charge": 0.0, "Si 2p shift, eV": {"HSE06": -0.04, "r²SCAN": -0.01, "PBEsol": -0.06}, "parts_of_PBEsol's_shift_eV": {"initial_state": -0.41, "final_state": 0.35}}, {"atom": "O152", "place": "1.1 Å into the amorphous SiO₂ from interface 1", "bonds_angstrom": {"Si123": 1.627, "Si125": 1.637}, "bond_angles_degrees": [145], "iao_charge": -0.92, "O 1s shift, eV": {"HSE06": -0.65, "r²SCAN": -0.65, "PBEsol": -0.64}, "parts_of_PBEsol's_shift_eV": {"initial_state": 0.16, "final_state": -0.8}}], "with_the_defect": [{"charge": "0", "net_spin_moment_mu_B": 0, "Fermi levels at which our DFT code's HSE06 has it lowest of the charges that stayed at the defect, in eV over the valence edge of Si where that layer comes nearest, in a gap of 1.13 eV": [0.0, 1.13], "place": "0.2 Å into the Si from interface 1", "new_bonds_angstrom": {"Si102–F209": 1.61}, "atoms_with_a_hole": [{"atom": "F209", "which": "added", "place": "0.5 Å into the amorphous SiO₂ from interface 1", "bonds_angstrom": {"Si102": 1.611}, "iao_charge": -0.54, "F 1s binding energy from the valence edge of Si, eV": {"HSE06": 684.79, "r²SCAN": 685.15, "PBEsol": 685.26}}, {"atom": "Si102", "which": "bonded to the added F", "place": "1.0 Å into the Si from interface 1", "bonds_angstrom": {"F209": 1.611, "Si91": 2.335, "Si97": 2.341, "Si94": 2.348}, "iao_charge": 0.53, "Si 2p shift, eV": {"HSE06": 1.07, "r²SCAN": 1.07, "PBEsol": 0.94}, "parts_of_PBEsol's_shift_eV": {"initial_state": 0.51, "final_state": 0.43}, "change_eV": {"HSE06": 1.1, "r²SCAN": 1.08, "PBEsol": 0.99}, "parts_of_PBEsol's_change_eV": {"initial_state": 0.91, "final_state": 0.08}}, {"atom": "O152", "which": "3.0 Å from the defect's centre", "place": "1.1 Å into the amorphous SiO₂ from interface 1", "bonds_angstrom": {"Si123": 1.62, "Si125": 1.633}, "bond_angles_degrees": [148], "iao_charge": -0.91, "O 1s shift, eV": {"HSE06": -0.74, "r²SCAN": -0.73, "PBEsol": -0.73}, "parts_of_PBEsol's_shift_eV": {"initial_state": 0.03, "final_state": -0.76}, "change_eV": {"HSE06": -0.09, "r²SCAN": -0.08, "PBEsol": -0.09}, "parts_of_PBEsol's_change_eV": {"initial_state": -0.13, "final_state": 0.04}}], "near_atoms_angstrom": {"Si102": [0.14, -0.17, -0.78], "F209": [-0.14, 0.17, 0.78], "Si97": [1.73, -1.82, -0.31], "Si91": [1.05, 1.64, -1.94], "Si94": [-1.66, -1.06, -1.99], "O197": [1.19, -2.52, 1.04], "O152": [-2.55, 0.73, 1.35], "O191": [-0.51, 2.73, 1.42], "Si125": [-2.06, 2.26, 1.61], "O108": [3.23, -1.2, -0.3], "O177": [1.52, -1.16, 3.2], "Si138": [0.89, -2.51, 2.63], "O171": [-3.3, -1.75, 0.68], "O107": [1.97, -2.98, -1.4], "Si101": [-2.78, -2.6, -0.61], "O173": [-0.7, -2.59, 2.99], "Si123": [-3.76, -0.35, 1.35], "Si81": [2.41, 0.29, -3.3], "Si86": [-0.42, -2.43, -3.44]}, "PBEsol's initial-state changes of the near atoms' lines, with no hole, eV": {"Si102 2p": 0.91, "Si97 2p": -0.02, "Si91 2p": 0.0, "Si94 2p": -0.01, "O197 1s": 0.01, "O152 1s": -0.13, "O191 1s": -0.12, "Si125 2p": -0.03, "O108 1s": 0.03, "O177 1s": -0.09, "Si138 2p": -0.03, "O171 1s": -0.02, "O107 1s": 0.04, "Si101 2p": 0.01, "O173 1s": -0.05, "Si123 2p": -0.06, "Si81 2p": 0.05, "Si86 2p": 0.06}}], "agreement_of_the_functionals_on_the_changes": {"margin": 0.1, "all methods": {"on_each_atom's_sign": {"agree": 1, "disagree": 0, "too_close_to_tell": 1}, "on_each_pair's_order": {"agree": 1, "disagree": 0}}, "r²SCAN against HSE06": {"on_each_atom's_sign": {"agree": 1, "disagree": 0, "too_close_to_tell": 1}, "on_each_pair's_order": {"agree": 1, "disagree": 0}, "mean_difference": -0.005, "mean_absolute_difference_as_percent_of_the_mean_size": 2.5, "mean_absolute_difference_in_changes_between_atoms_as_percent_of_their_mean_size": 2.5}, "PBEsol against HSE06": {"on_each_atom's_sign": {"agree": 1, "disagree": 0, "too_close_to_tell": 1}, "on_each_pair's_order": {"agree": 1, "disagree": 0}, "mean_difference": -0.055, "mean_absolute_difference_as_percent_of_the_mean_size": 9.2, "mean_absolute_difference_in_changes_between_atoms_as_percent_of_their_mean_size": 9.2}}, "median minutes for one hole on 32 CPUs, with each functional starting from the last one's orbitals": {"PBEsol": 2.3, "r²SCAN": 3.2, "HSE06": 11.0}, "run_times": ["single points of the ground state in VASP, in PBEsol, then r²SCAN, then HSE06, 2 runs (208 atoms): 1,495 to 1,679 s each on 32 vCPUs (AMD EPYC).", "single points with a core hole in VASP, in PBEsol, then r²SCAN, then HSE06, 12 runs (208 atoms): 689 to 1,246 s each on 32 vCPUs (AMD EPYC, Intel Xeon)."]}